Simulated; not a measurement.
{"formula": "Mg2In3Bi4", "space_group": "C2/m", "property": "optical response and colour of a metal", "method": {"name": "r²SCAN+rVV10", "program": "dft", "known_error": "In our tests on 21 metals, its reflectance near 633 nm missed the measured one by 4 percentage points in the median, but by 19 to 28 in copper, TiN and AuAl₂, and in an earlier test by 38 in VN."}, "notes": ["The spectrum is that of independent particles, without local fields or spin–orbit coupling. The free electrons' damping isn't calculated, but taken as 0.1 eV. The transitions between bands are smeared by 0.1 eV, and their lifetimes, which would smooth peaks and dips, are left out.", "A reflectance is a flat surface's at normal incidence, and the colour is that of its mirror reflection in daylight. They and ε are means over polarisations. The film is free-standing and has that mean ε, and the sunlight is AM1.5G. The sphere is far smaller than the wavelength, and a value for a range is a mean over photon energy.", "The lowest plasmon is taken as the first energy at which ε₁ rises through zero with an ε₂ under 2, or under 5 if that zero is sharp. The strongest peak of energy loss can lie far higher. Over 8 eV ε₁ often grazes zero, so the plasmon can be many eV wide, and another zero could have counted. Its energy hasn't been tested against measurement."], "values": {"unscreened_plasma_energy_of_free_electrons_eV": 4.56, "least_unscreened_plasma_energy_over_polarisations_eV": 2.9, "polarisation_of_plasmon_and_onset": "in the direction in which the crystal conducts best", "lowest_plasmon_eV": 11.47, "interband_onset_eV": null, "reflectance_percent": {"450 nm": 72, "550 nm": 72, "633 nm": 71, "650 nm": 70}, "permittivity_at_633_nm": {"ε1": -14, "ε2": 38}, "interband_ε2": {"0.5 eV": 41, "0.75 eV": 53, "1 eV": 56, "1.25 eV": 53, "1.5 eV": 45, "2 eV": 36, "3 eV": 14, "5 eV": 3.8}, "plasmonic_quality_−ε1/ε2_at_633_nm": 0.37, "colour_CIELAB": {"L*": 88, "a*": 0, "b*": 0, "C*": 0}, "sunlight_absorbed_by_an_opaque_piece_percent": 30, "daylight_through_a_10_nm_film_percent": 12, "width_of_hyperbolic_range_eV": 0.0, "absorption_of_a_small_sphere_in_water_um2_per_um3": {"400 to 700 nm": 9.0, "700 to 1350 nm": 2.6}, "mean_interband_ε2_from_800_to_2500_nm": 51}, "structure": {"cell": {"a": 17.07, "b": 3.356, "c": 11.149, "beta": 125.92}, "sites": [["Mg", "4i", 0.2904, 0, 0.9228], ["In", "2a", 0, 0, 0], ["In", "4i", 0.3835, 0, 0.4504], ["Bi", "4i", 0.0799, 0, 0.7996], ["Bi", "4i", 0.3275, 0, 0.6994]], "relaxed_in": "r²SCAN+rVV10", "starting_structure": "a calculated one from the Alexandria database"}, "ground_state": {"method": "r²SCAN+rVV10", "program": "dft", "energy_above_hull_meV_per_atom": 127, "magnetic_order": "none"}, "notes_on_the_results": {"notes": ["The free electrons' plasma energy is 4.56 eV (6.5 along b, 3.4 at 52° from a and 2.9 at 16° from c). The plasmon is given for light polarised in the direction in which the crystal conducts best. With the transitions between bands, the lowest plasmon lies at 11.47 eV, where that polarisation's ε₁ rises through zero and ε₂, with the free electrons' part, is 0.39.", "Up to 8 eV, the mean ε₂ of the transitions between bands has a local peak of 59 at 0.9 eV. For light polarised in the direction in which the crystal conducts best, the ε₂ of the transitions between bands is already over 1 at 0.3 eV, the lowest energy that is looked at, so no onset is given. A clear window, in which it stays under 1 just above the plasmon, is looked for only where the plasmon lies under 5 eV.", "At 633 nm, by axis, ε is −25 + 32i along b, −12 + 44i at 24° from a and −5.4 + 38i at 60° from c. Depending on the polarisation, the reflectance runs from 66 to 76%, a contrast of 10 points.", "The absorption of a small sphere of it in water has no strong, clear peak between 0.5 and 5 eV, but rises to 96 μm² per μm³ by 5 eV. The sphere's plasmon needs ε₁ near −3.5 and a small ε₂.", "From 0.39 eV to 1.71 eV, ε₁ is negative for one polarisation and positive for another. But to count as hyperbolic it has to be larger in size than ε₂ in both, and no such range is 0.05 eV wide. Within that stretch it comes nearest at 0.58 eV, where ε is −64 + 79i along b and 28 + 35i perpendicular to the ab plane."]}, "run_times": {"this_property": ["r²SCAN+rVV10 single point with independent-particle optics (9 atoms, 300 k-points, 133 bands, k·p interpolation between the k-points): 1.7 min on 16 vCPUs (Intel Xeon)."]}}